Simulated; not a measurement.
{"formula": "Rb3Ce2InSe6", "space_group": "C2/m", "property": "effective masses", "method": {"name": "r²SCAN+rVV10 without spin–orbit coupling or phonons, as the bare bands' conductivity masses, averaged over each edge's carriers at 300 K", "program": "The DFT code and BoltzTraP2 26.3.1", "known_error": "We have no test on magnets or on bands as narrow as its holes', whose masses depend strongly on the functional, and whose real carriers often hop as small polarons."}, "notes": ["A carrier's mass is the harmonic mean over directions.", "The distance to the next band is the least at one k-point, among the states within 0.1 eV of the edge.", "A density-of-states mass is that of one band with both spins which would hold as many carriers.", "Spin–orbit coupling on its heavy atoms can change the masses markedly.", "The moments are held in their order, which a real crystal may have lost at 300 K. Another order, even of nearly the same energy, can halve or double a heavy mass.", "Values are capped at 50 mₑ. A heavier mass is only rough, and the interpolation's noise can make it far too light.", "Coordinates of k are in the reciprocal axes of the conventional cell.", "The remaining notes are on the crystal's structure and ground state.", "r²SCAN leaves the 4f electron of trivalent Ce at the Fermi level, which can make an insulator a metal. A partly filled 4f shell has several states in r²SCAN, and a calculation can end in one that is up to 0.1 eV per atom above the lowest.", "Beside the open 4f shell of trivalent Ce, Eu or Yb, the gap in r²SCAN+rVV10 usually opens at the 4f levels, and was 4 to 8 times too narrow in our tests on five oxides.", "r²SCAN+rVV10 can choose the wrong magnetic order, or give one to a crystal that really has none."], "caution": "Some of these results are doubtful; see the notes after them.", "values": {"electron_mass_mₑ": 1.1, "electron_masses_by_direction_mₑ": {"along b": 0.73, "along a": 0.73, "normal to the ab plane": 16}, "electron_density_of_states_mass_mₑ": 2.1, "effective_density_of_conduction_states_at_300_K_per_cm3": 7.7e+19, "conduction_bottom_at": "near k = (0.34, 1, −0.42)", "distance_to_the_next_conduction_band_of_its_spin_eV": 0.58, "distance_to_the_conduction_bottom_of_the_other_spin_eV": 0.05, "hole_mass_mₑ": "over 50", "hole_masses_by_direction_mₑ": {"along b": "over 50", "along a": "over 50", "normal to the ab plane": "over 50"}, "hole_density_of_states_mass_mₑ": 15, "effective_density_of_valence_states_at_300_K_per_cm3": 1.5e+21, "valence_top_at": "zone-boundary point k = (0, 0, 0.5)", "distance_to_the_next_valence_band_of_its_spin_eV": 0.0, "distance_to_the_valence_top_of_the_other_spin_eV": 1.55}, "structure": {"cell": {"a": 7.425, "b": 12.867, "c": 8.299, "beta": 107.43}, "sites": [["Rb", "2a", 0, 0, 0], ["Rb", "4g", 0, 0.3299, 0], ["Ce", "4h", 0, 0.1663, 0.5], ["In", "2d", 0, 0.5, 0.5], ["Se", "4i", 0.2499, 0, 0.7009], ["Se", "8j", 0.2251, 0.3413, 0.6993]], "relaxed_in": "r²SCAN+rVV10", "starting_structure": "a calculated one from the Alexandria database"}, "ground_state": {"method": "r²SCAN+rVV10", "program": "dft", "energy_above_hull_meV_per_atom": 61, "magnetic_order": "ferromagnetic", "kind_of_order_is_decided_in_this_method": false}, "notes_on_the_results": {"notes": ["Holes, whose edge lies at the zone-boundary point k = (0, 0, 0.5): 60 mₑ along b, 62 along a and 4600 normal to the ab plane, with a harmonic mean of 91. Their density-of-states mass, that of one band with both spins which would hold as many carriers as all their valleys do, is 15.5 mₑ. At the edge's own wavevector, the next band of its spin lies 0.08 eV lower. Among the states within 0.1 eV of the edge, that vertical distance falls to zero. The other spin's edge lies about 1.55 eV lower.", "HSE06 puts the valence top at Γ, so the holes' masses may differ from these.", "The gap of these bands, 0.31 eV, is well under HSE06's, 2.29, so their edges may be other states than the real ones, or have other shapes.", "The conduction band may be cerium's 4f, which r²SCAN misplaces.", "The remaining notes are on the crystal's structure and ground state.", "The magnetic order is undecided, since the lowest states are too close to rank with confidence."]}, "run_times": {"this_property": ["r²SCAN+rVV10 single point with band energies, 6 runs (12 atoms, 120 k-points, spin-polarised): from 1.7 min (bands at 55 k-points) to 7.0 min (bands at 320 k-points) on 16 vCPUs (Intel Xeon), summing to 20 min.", "BoltzTraP2, band interpolation and Boltzmann transport (12 atoms, 4 bands, 575 irreducible k-points): 5 s on 4 vCPUs (AMD EPYC).", "Together these used 5.4 vCPU-hours."]}}